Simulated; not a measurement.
{"formula": "Li4Ca3Cr2N6", "space_group": "C2/m", "property": "magnetocrystalline anisotropy and orbital moments", "method": {"name": "r²SCAN with spin–orbit coupling, in the projected form, by second variation, summed by tetrahedra", "program": "dft", "known_error": "On 20 ferromagnetic metals in our tests, given their measured structures and orders, it had the measured easy direction for 16 and the anisotropy constant within a factor of two for 10, but another order can reverse its sign. r²SCAN has no unique form for spins that can tilt. On 60 random magnets with small cells, in the DFT code but with smearing, older PAW data and coarser k-meshes, the spin–orbit part in its multicollinear form, which we trust less, differed from the projected form's by a median of 21%, and had the other sign for 6. In the projected form, second variation came within 10% of self-consistent runs for 56 of the 58 of those that had both."}, "notes": ["The anisotropy is for 0 K, and includes the dipolar energy. We haven't tested the orbital moments against measurements.", "The remaining notes are on the crystal's structure and ground state.", "r²SCAN can give a metal moments that are too large, or that the real one lacks, and can choose the wrong order.", "r²SCAN puts the magnetic metals Cr, Fe and Co too low in energy beside many of their compounds, so this crystal's energy above the hull may be too high."], "caution": "The crystal's structure or ground state is in some doubt; see the notes after the results.", "structure": {"cell": {"a": 5.851, "b": 9.787, "c": 6.029, "beta": 90.48}, "sites": [["Li", "8j", 0.1388, 0.3282, 0.8724], ["Ca", "2a", 0, 0, 0], ["Ca", "4h", 0, 0.1768, 0.5], ["Cr", "4i", 0.3878, 0, 0.6631], ["N", "4i", 0.2857, 0, 0.355], ["N", "8j", 0.217, 0.3488, 0.2069]], "relaxed_in": "r²SCAN", "starting_structure": "a calculated one from the Open Quantum Materials Database"}, "values": {"anisotropy_constant_MJ_per_m3": 0.01, "anisotropy_energy_meV_per_magnetic_atom": 0.0055, "easy_axis": "[1 0 −0.13]", "hard_axis": "[0.14 0 1]", "direction_is_clear_of_the_k_point_error": false, "orbital_moments_μB": {"spins along [1 0 −0.13]": {"Cr": -0.019}, "spins along b": {"Cr": -0.016}}}, "ground_state": {"method": "r²SCAN", "program": "dft", "energy_above_hull_meV_per_atom": 3, "magnetic_order": "antiferromagnetic"}, "notes_on_the_results": {"notes": ["In the calculated order, spins are opposed in all of the Cr–Cr pairs at 2.37 Å. The real crystal's pattern can be another.", "Spin–orbit coupling is added to the collinear state by second variation. In r²SCAN the spin moments within atomic spheres are Cr ±1.00 μB.", "The easiest direction comes out as [1 0 −0.13]. Spins along b cost 0.0055 meV per magnetic atom more, and along [0.14 0 1], the hardest, 0.0225. The barrier between the first two is K = 0.0101 MJ/m³, to within about 0.0122 from the k-points and how they are summed. K is too near its error, so which direction is easier isn't settled.", "In meV per magnetic atom, the energy along b less that along [1 0 −0.13] is made of +0.0121 from spin–orbit coupling in second variation with smearing, −0.0021 from removing the smearing and −0.0045 from the dipolar fields between the atoms (without a sample's shape). Half the change in each element's spin–orbit energy is Li +0.0000, Ca −0.0002, Cr +0.0118, N +0.0005. That splits what two elements cause together equally between them, and would add up to the first part if second order were exact.", "Orbital moments are means over a site's atoms, projected on orthogonalised (Löwdin) atomic orbitals, in second variation, and positive where parallel to the atom's spin.", "The dipolar part is summed over the spin density of the run without spin–orbit coupling. It leaves out each atom's field on itself, taking an atom to be all the points that lie nearest to it.", "In its projected form, r²SCAN sees the spin density only along the direction that is being tested, so a tilt of the spins away from that direction has no exchange field.", "The finest k-mesh has 1,920 points. The directions' energies are summed on it by tetrahedra, which have no smearing but converge more slowly with the k-mesh. The density, the spin and orbital moments and the elements' shares have a Gaussian smearing of 0.1 eV. The PAW data and the cutoff, of 561 eV, are the defaults of the DFT code.", "The remaining notes are on the crystal's structure and ground state.", "The ground state's bands, in r²SCAN, touch or overlap only slightly, and that functional can close a real gap."]}, "run_times": {"this_property": ["r²SCAN single point (15 atoms, 240 k-points, spin-polarised): 3.4 min on 8 vCPUs (Intel Xeon).", "NumPy and SciPy, dipolar sum over the spin density: 12 s on 8 vCPUs (Intel Xeon).", "r²SCAN single point with force-theorem magnetic anisotropy, continued from the converged state (15 atoms, 240 k-points, 1,920-point k-mesh for the non-self-consistent bands, spin-polarised): 16 min on 8 vCPUs (Intel Xeon).", "Together these used 2.6 vCPU-hours."]}}